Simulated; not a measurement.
{"series": "Core levels after a step on bare W(110): first TiL₄ dissociates at its bond to L; and in this step the fragment gives L to the face", "what_changes": "the ligand L", "about": "These values are gathered from the members' own records, and the series may have further members that aren't given here. A pair of members is compared in the methods that have both. The methods disagree on it if two put it in opposite orders, each by more than any stated margin, and it's otherwise too close to tell if one is within that margin. Signs are counted likewise. A percentage is null where the mean size is within the margin. Agreement between methods doesn't show that they're right.", "quantities": [{"quantity": "Ti 2p3/2 binding energy from the Fermi level, in eV", "methods_and_checks": ["Plane-wave PAW DFT in VASP 6.6.1, as the difference of total energies with and without a core hole, corrected on a surface for the hole's periodic images. Each functional takes the same structure, which r²SCAN+rVV10 in our DFT code relaxed, mostly from a learned potential's proposal. Each element's binding energies are tied to one measured line, so the functionals' agreement on their size shows little, and it's their changes between members that test them. The runs have a frozen core, and on our test molecules r²SCAN's 2p shifts of Al, Si, P and S were on average 6 to 7% larger than all-electron PySCF's, by up to 0.6 eV, and some metals' were off by as large a share or more. A small shift whose initial- and final-state parts nearly cancel can be off by a larger one. A member with unlike atoms of an element gives the sort that its note names. Unless the quantity names an element, that atom can be of another element from one member to the next, as the one that binds comes first. Outside metals each face has its own zero, its vacuum level, so a change of binding energy between faces includes that of their potentials, and spectra wouldn't show it as it stands. Members can differ in their site and coverage, and their own records have the known errors."], "members": [{"member": "Cl", "note": "2p3/2 of Ti in Cl2Ti, bonded to 2 Cl, and to 4 W of the surface; its own record has a doubt; its sort is unchecked against measurements. The runs have no spin, and for such a Ti cases with and without spin compare poorly.", "RPBE": 453.95, "PBEsol": 453.95}, {"member": "NMe₂", "note": "2p3/2 of Ti in C4H12N2Ti, bonded to 2 N, and to 3 W of the surface; its own record has a doubt; its sort is unchecked against measurements. The runs have no spin, and for such a Ti cases with and without spin compare poorly.", "RPBE": 454.04, "PBEsol": 454.03}]}, {"quantity": "shift from the substrate's own line, of a surface atom that the species has changed, in eV", "methods_and_checks": ["Plane-wave PAW DFT in VASP 6.6.1, as the difference of total energies with and without a core hole, corrected on a surface for the hole's periodic images. Each functional takes the same structure, which r²SCAN+rVV10 in our DFT code relaxed, mostly from a learned potential's proposal. Each element's binding energies are tied to one measured line, so the functionals' agreement on their size shows little, and it's their changes between members that test them. The runs have a frozen core, and on our test molecules r²SCAN's 2p shifts of Al, Si, P and S were on average 6 to 7% larger than all-electron PySCF's, by up to 0.6 eV, and some metals' were off by as large a share or more. A small shift whose initial- and final-state parts nearly cancel can be off by a larger one. A member with unlike atoms of an element gives the sort that its note names. Unless the quantity names an element, that atom can be of another element from one member to the next, as the one that binds comes first. Outside metals each face has its own zero, its vacuum level, so a change of binding energy between faces includes that of their potentials, and spectra wouldn't show it as it stands. Members can differ in their site and coverage, and their own records have the known errors."], "members": [{"member": "Cl", "note": "4f7/2 of surface W bonded to 10 W, and to Cl of the species; its sort is unchecked against measurements", "r²SCAN": -0.17, "RPBE": -0.17, "PBEsol": -0.16}, {"member": "NMe₂", "note": "4f7/2 of surface W bonded to 10 W, and to N of the species; its sort is unchecked against measurements", "r²SCAN": -0.17, "RPBE": -0.16, "PBEsol": -0.16}], "agreement": {"margin": 0.1, "all methods": {"on_each_member's_sign": {"agree": 2, "disagree": 0}, "on_each_pair's_order": {"agree": 0, "disagree": 0, "too_close_to_tell": 1}}, "RPBE against r²SCAN": {"on_each_member's_sign": {"agree": 2, "disagree": 0}, "on_each_pair's_order": {"agree": 0, "disagree": 0, "too_close_to_tell": 1}, "mean_difference": 0.005, "mean_absolute_difference_as_percent_of_the_mean_size": 2.9, "mean_absolute_difference_in_changes_between_members_as_percent_of_their_mean_size": null}, "PBEsol against r²SCAN": {"on_each_member's_sign": {"agree": 2, "disagree": 0}, "on_each_pair's_order": {"agree": 0, "disagree": 0, "too_close_to_tell": 1}, "mean_difference": 0.01, "mean_absolute_difference_as_percent_of_the_mean_size": 5.9, "mean_absolute_difference_in_changes_between_members_as_percent_of_their_mean_size": null}}}]}